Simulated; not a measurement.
{"formula": "Pd2Ga", "space_group": "Pnma", "property": "Bader charges", "method": {"name": "r²SCAN, with Bader's analysis of the density", "program": "our DFT code", "known_error": "In our tests on over 100 crystals, our DFT code's and VASP's mean charges of an element differed by 0.01 e in the median, and by about 0.3 e at most, in perchlorates, where our DFT code's match a calculation with all the electrons."}, "notes": ["Sites are numbered by element in the order of the structure's list, and are given only where an element's atoms differ by 0.05 e or more.", "A Bader charge is not an oxidation state: in a salt it's usually smaller, and in an alloy it also counts how the atoms share the space.", "Our own script averages the atoms' charges, and gives any maximum of the density on a bond between two like atoms of a non-metal or metalloid to those atoms.", "Electrons between the atoms, as in an electride, count as an atom's unless the density has a maximum there."], "caution": "The crystal's structure or ground state is in some doubt; see the notes after the results.", "values": {"mean_charges_e": {"Pd": -0.33, "Ga": 0.66}, "charges_of_unlike_sites_e": {"Pd1": -0.3, "Pd2": -0.36}, "mean_basin_volumes_Å3": {"Pd": 16.2, "Ga": 11.5}}, "structure": {"cell": {"a": 5.54, "b": 4.055, "c": 7.798}, "sites": [["Pd", "4c", 0.0411, 0.25, 0.2066], ["Pd", "4c", 0.1633, 0.25, 0.5662], ["Ga", "4c", 0.2063, 0.25, 0.8916]], "relaxed_in": "r²SCAN", "starting_structure": "a measured one from the Crystallography Open Database"}, "ground_state": {"method": "r²SCAN", "program": "our DFT code", "energy_above_hull_meV_per_atom": 0, "magnetic_order": "none"}, "notes_on_the_results": {"notes": ["The remaining notes are on the crystal's structure and ground state.", "Learned potentials relaxed some other structures of this formula and put them higher, and DFT didn't calculate them, so one may still be lower."]}, "run_times": {"this_property": ["Our DFT code, r²SCAN single point with Bader charges (12 atoms, 490 k-points): 50 s on 4 vCPUs (AMD EPYC)."]}}